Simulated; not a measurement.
{"material": "Fd-3m YNi₂(100) on C2/m NbSb₂(20-1)", "family": "joints between two conductors", "design": {"substrate": "NbSb2", "film": "YNi2", "fit": 1}, "method": "One abrupt interface between two stoichiometric slabs in vacuum, at 0 K, with the film strained to the substrate. Indices are on the axes of each space group's standard setting. Each crystal was relaxed beforehand in r²SCAN+rVV10 in VASP. The learned potential PET-MAD ranked its faces and endings, and with D3 chose the arrangement, and but for magnetic metals and some other magnets set the film's thinning and inner displacements and each slab's far face, which DFT holds as they are. r²SCAN+rVV10 in our DFT code (PAW, 480 eV, dipole correction) relaxed up to 6 Å on each side of the interface, and the same atoms of each slab alone, for up to three pairs of endings. The values are those of the pair with the highest work of separation less the cost of its two cuts, which is the potential's less what the bare slabs gain in DFT.", "check_against_measurements": {"summary": "The works were compared with published values for 30 pairs. The 6 pairs of solid elements, whose values rest on estimated surface energies, were 0.27 J/m² off (root mean square), but the 24 of a metal on a carbide, nitride or boride, mostly measured as liquid drops and then raised by 28% (the median by which the solid metals' calculated surface energies exceed their liquids' measured surface tensions), were 1.3 J/m² too high on average, and their differences hardly beat predicting none (1.15 against 1.26 J/m²). The work functions of 41 faces, nearly all of elements, were 0.31 eV off, and 0.11 eV too low on average. Works between other compounds, and the distance, are unchecked. About a fifth of the library was added after this comparison: most of its magnets, ordered alloys and semimetals, every crystal of over 24 atoms, and those with Pr, Nd or a noble gas.", "properties": {"work of separation": {"bar": "missed, with an error in a change of 1.18 J/m², against a bar of 0.45 and 1.44 for predicting no change", "least_change_taken_as_resolved": "1.45 J/m²"}, "contact potential": {"bar": "missed, with an error in a change of 0.41 eV, against a bar of 0.30 and 0.82 for predicting no change", "least_change_taken_as_resolved": "0.45 eV"}}}, "warnings": ["Nothing tests how far the two crystals would react in time, or whether this interface could be grown. Other faces, endings or oxygen contents can give very different values."], "caution": "Some of these results are doubtful; see the notes after them.", "substrate": {"formula": "NbSb2", "space_group": "C2/m", "lattice_lengths_A": [10.262, 3.658, 8.371], "face": "(20-1)", "cells_in_the_ending": 1, "outer_planes_before_relaxing": "Sb, Sb at 0.3 Å, Nb at 1.0 Å, Nb at 2.1 Å", "on_the_relaxed_bare_face": "each element's outermost atom lies at a depth of 0.0 Å for Sb and 1.0 Å for Nb", "bare_work_function_eV": 4.83}, "film": {"formula": "YNi2", "space_group": "Fd-3m", "lattice_lengths_A": [7.101, 7.101, 7.101], "face": "(100)", "cells_in_the_ending": 1, "outer_planes_before_relaxing": "Ni₂, Y at 0.9 Å, Ni₂ at 1.8 Å, Y at 2.7 Å", "on_the_relaxed_bare_face": "each element's outermost atom lies at a depth of 0.0 Å for Ni and 0.3 Å for Y", "note": "The lattice lengths are the unstrained crystal's, and the bare levels the strained film's.", "bare_work_function_eV": 3.99}, "fit": "4 cells of YNi₂(100) on 4 of NbSb₂(20-1), with [001] along [010], in 106.9 Å² and 156 atoms; the film is strained by +3.0% and +2.9% in the plane and −2.8% along its normal", "values": {"work_of_separation_J_per_m2": 2.53, "shortest_distance_across_A": 2.39, "contact_potential_eV": -0.84}, "standard_errors": {}, "definitions": {"work_of_separation_J_per_m2": "The energy to part the interface into two relaxed slabs, with the film still strained.", "shortest_distance_across_A": "The shortest distance between an atom of the substrate and one of the film.", "contact_potential_eV": "The film's work function less the substrate's, on the bare faces that join."}, "search": ["the learned potential PET-MAD, with D3's dispersion, relaxed 32 placings of 2 pairs of endings, and has a work of separation of 2.79 J/m² for this one", "NbSb₂ ends, before relaxing and in one cell of its face, in Sb, Sb at 0.3 Å, Nb at 1.0 Å, Nb at 2.1 Å", "YNi₂ ends, before relaxing and in one cell of its face, in Ni₂, Y at 0.9 Å, Ni₂ at 1.8 Å, Y at 2.7 Å"], "other_endings": ["in the same DFT with YNi₂ ending in Y, Ni₂ at 0.9 Å, Y at 1.8 Å, Ni₂ at 2.7 Å, which ranks 0.35 J/m² behind: contact potential −1.93 eV and work of separation 2.13 J/m², with a bare work function of 2.89 eV for YNi₂ and Ni–Sb nearest across (its joined cell's furthest atom, of Y, moved 0.68 Å; less sure, for a rearranged bare slab)"], "bonding": "shortest distance across 2.39 Å (Ni–Sb, the film's atom first); contacts within 1.17 times their covalent radii and 0.7 Å of both atoms' shortest: Ni–Sb 15.0 per nm² at 2.39–2.97 Å, Ni–Nb 2.8 per nm² at 2.77–3.16 Å, Y–Sb 4.7 per nm² at 3.03–3.15 Å, Y–Nb 1.9 per nm² at 3.32–3.35 Å", "structure": {"cell_A": [[-7.316, 0.0, 0.0], [0.0, -14.609, 0.0], [0.0, 0.0, 40.32]], "symbols": "Sb Sb Nb Nb Sb Sb Sb Sb Nb Nb Sb Sb Sb Sb Nb Nb Sb Sb Sb Sb Nb Nb Sb Sb Sb Sb Nb Nb Sb Sb Sb Sb Nb Nb Sb Sb Sb Sb Nb Nb Sb Sb Sb Sb Nb Nb Sb Sb Sb Sb Nb Nb Sb Sb Sb Sb Nb Nb Sb Sb Sb Sb Nb Nb Sb Sb Sb Sb Nb Nb Sb Sb Y Ni Ni Y Ni Ni Y Ni Ni Y Ni Ni Y Ni Ni Y Ni Ni Y Ni Ni Y Ni Ni Y Ni Ni Y Ni Ni Y Ni Ni Y Ni Ni Y Ni Ni Y Ni Ni Y Ni Ni Y Ni Ni Y Ni Ni Y Ni Ni Y Ni Ni Y Ni Ni Y Ni Ni Y Ni Ni Y Ni Ni Y Ni Ni Y Ni Ni Y Ni Ni Y Ni Ni Y Ni Ni", "substrate_atoms": 72, "positions_from_the_learned_potential_A": [[-5.49, -0.78, 7.18], [-5.49, -4.89, 7.43], [-3.67, -2.78, 8.25], [-5.49, -7.18, 9.35], [-3.66, -5.09, 9.89], [-5.49, -1.94, 10.28], [-3.66, -0.05, 12.26], [-3.66, -4.21, 12.58], [-5.49, -2.12, 13.21], [-3.66, -6.5, 14.36], [-5.49, -4.41, 15.0], [-3.66, -1.27, 15.32], [-3.68, -6.67, 17.27], [-5.46, -3.55, 17.64], [-3.6, -1.49, 18.2], [-5.52, -5.8, 19.43], [-3.77, -3.73, 20.37], [-5.42, -0.76, 20.13], [-1.83, -0.78, 7.18], [-1.83, -4.89, 7.43], [-0.01, -2.78, 8.25], [-1.83, -7.18, 9.35], [-0.01, -5.09, 9.89], [-1.83, -1.94, 10.28], [-7.32, -0.05, 12.26], [-7.32, -4.21, 12.58], [-1.83, -2.12, 13.21], [-7.32, -6.5, 14.36], [-1.83, -4.41, 15.0], [-7.32, -1.27, 15.32], [-0.04, -6.66, 17.28], [-1.88, -3.57, 17.62], [-0.02, -1.48, 18.2], [-1.88, -5.81, 19.32], [-0.1, -3.73, 20.04], [-1.76, -0.63, 20.37], [-3.66, -8.09, 7.18], [-3.66, -12.2, 7.43], [-1.84, -10.09, 8.25], [-3.66, -14.48, 9.35], [-1.84, -12.4, 9.89], [-3.66, -9.25, 10.28], [-1.83, -7.35, 12.26], [-1.83, -11.51, 12.58], [-3.66, -9.43, 13.21], [-1.83, -13.8, 14.36], [-3.66, -11.72, 15.0], [-1.83, -8.57, 15.32], [-1.78, -13.99, 17.3], [-3.74, -10.84, 17.71], [-1.8, -8.79, 18.25], [-3.67, -13.22, 19.31], [-1.73, -11.15, 20.11], [-3.73, -7.87, 20.21], [-0.01, -8.09, 7.18], [-0.0, -12.2, 7.43], [-5.49, -10.09, 8.25], [-0.0, -14.48, 9.35], [-5.49, -12.4, 9.89], [-0.0, -9.25, 10.28], [-5.49, -7.35, 12.26], [-5.49, -11.51, 12.58], [-0.0, -9.43, 13.21], [-5.49, -13.8, 14.36], [-7.32, -11.72, 15.0], [-5.49, -8.57, 15.32], [-5.47, -14.01, 17.26], [-7.19, -10.89, 17.76], [-5.55, -8.66, 18.2], [-7.21, -13.22, 19.47], [-5.14, -11.54, 20.92], [-0.13, -7.7, 20.45], [-6.43, -13.27, 33.14], [-0.01, -1.4, 32.14], [-1.87, -14.16, 32.15], [-4.6, -0.48, 31.34], [-7.31, -14.15, 30.58], [-1.89, -1.42, 30.58], [-6.43, -2.31, 29.66], [-0.03, -12.35, 28.82], [-5.51, -14.17, 28.82], [-0.94, -0.48, 27.96], [-0.03, -3.22, 27.1], [-5.51, -1.39, 27.1], [-6.39, -13.33, 26.2], [-0.01, -1.41, 25.31], [-1.87, -14.19, 25.33], [-4.54, -0.48, 24.4], [-0.02, -14.14, 23.66], [-1.82, -1.4, 23.57], [-6.38, -2.39, 22.61], [-0.06, -12.24, 21.99], [-5.54, -13.9, 22.02], [-6.43, -5.96, 33.14], [-0.01, -8.71, 32.14], [-1.87, -6.86, 32.15], [-4.6, -7.79, 31.34], [-7.31, -6.84, 30.58], [-1.89, -8.73, 30.58], [-6.43, -9.61, 29.66], [-0.03, -5.05, 28.82], [-5.51, -6.87, 28.82], [-0.94, -7.78, 27.96], [-0.03, -10.52, 27.1], [-5.51, -8.7, 27.1], [-6.45, -5.92, 26.22], [-7.31, -8.69, 25.43], [-1.85, -6.8, 25.42], [-4.59, -7.72, 24.59], [-0.02, -6.88, 23.75], [-1.87, -8.64, 23.9], [-6.51, -9.54, 22.69], [-7.27, -5.26, 21.97], [-5.5, -6.9, 22.04], [-2.77, -2.31, 33.14], [-3.67, -5.06, 32.14], [-5.52, -3.2, 32.15], [-0.94, -4.13, 31.34], [-3.66, -3.19, 30.58], [-5.54, -5.08, 30.58], [-2.77, -5.96, 29.66], [-3.68, -1.39, 28.82], [-1.86, -3.22, 28.82], [-4.6, -4.13, 27.96], [-3.69, -6.87, 27.1], [-1.86, -5.05, 27.1], [-2.76, -2.3, 26.17], [-3.66, -5.03, 25.36], [-5.52, -3.2, 25.34], [-0.95, -4.16, 24.45], [-3.68, -3.26, 23.62], [-5.5, -5.07, 23.68], [-2.75, -6.05, 22.49], [-3.67, -1.53, 21.84], [-1.8, -3.32, 21.96], [-2.77, -9.62, 33.14], [-3.67, -12.36, 32.14], [-5.52, -10.51, 32.15], [-0.94, -11.44, 31.34], [-3.66, -10.5, 30.58], [-5.54, -12.38, 30.58], [-2.77, -13.26, 29.66], [-3.68, -8.7, 28.82], [-1.86, -10.52, 28.82], [-4.6, -11.44, 27.96], [-3.69, -14.18, 27.1], [-1.86, -12.35, 27.1], [-2.77, -9.61, 26.26], [-3.69, -12.43, 25.42], [-5.56, -10.52, 25.44], [-0.94, -11.5, 24.6], [-3.71, -10.58, 23.91], [-5.51, -12.27, 23.73], [-2.73, -13.16, 22.48], [-3.73, -8.88, 22.39], [-1.87, -10.4, 22.4]], "relaxed_positions_A": [[-5.49, -0.78, 7.18], [-5.49, -4.89, 7.43], [-3.67, -2.78, 8.25], [-5.49, -7.18, 9.35], [-3.66, -5.09, 9.89], [-5.49, -1.94, 10.28], [-3.66, -0.05, 12.26], [-3.66, -4.21, 12.58], [-5.49, -2.12, 13.21], [-3.66, -6.5, 14.36], [-5.49, -4.41, 15.0], [-3.66, -1.27, 15.32], [-3.67, -6.69, 17.29], [-5.47, -3.54, 17.67], [-3.6, -1.48, 18.23], [-5.53, -5.77, 19.44], [-3.75, -3.74, 20.39], [-5.42, -0.74, 20.15], [-1.83, -0.78, 7.18], [-1.83, -4.89, 7.43], [-0.01, -2.78, 8.25], [-1.83, -7.18, 9.35], [-0.01, -5.09, 9.89], [-1.83, -1.94, 10.28], [-7.32, -0.05, 12.26], [-7.32, -4.21, 12.58], [-1.83, -2.12, 13.21], [-7.32, -6.5, 14.36], [-1.83, -4.41, 15.0], [-7.32, -1.27, 15.32], [-0.03, -6.68, 17.31], [-1.87, -3.57, 17.66], [-0.03, -1.48, 18.24], [-1.86, -5.81, 19.37], [-0.1, -3.75, 20.09], [-1.78, -0.65, 20.38], [-3.66, -8.09, 7.18], [-3.66, -12.2, 7.43], [-1.84, -10.09, 8.25], [-3.66, -14.48, 9.35], [-1.84, -12.4, 9.89], [-3.66, -9.25, 10.28], [-1.83, -7.35, 12.26], [-1.83, -11.51, 12.58], [-3.66, -9.43, 13.21], [-1.83, -13.8, 14.36], [-3.66, -11.72, 15.0], [-1.83, -8.57, 15.32], [-1.8, -14.0, 17.31], [-3.72, -10.85, 17.74], [-1.81, -8.79, 18.3], [-3.67, -13.23, 19.35], [-1.74, -11.19, 20.17], [-3.73, -7.83, 20.26], [-0.01, -8.09, 7.18], [-0.0, -12.2, 7.43], [-5.49, -10.09, 8.25], [-0.0, -14.48, 9.35], [-5.49, -12.4, 9.89], [-0.0, -9.25, 10.28], [-5.49, -7.35, 12.26], [-5.49, -11.51, 12.58], [0.0, -9.43, 13.21], [-5.49, -13.8, 14.36], [-7.32, -11.72, 15.0], [-5.49, -8.57, 15.32], [-5.48, -14.01, 17.28], [-7.23, -10.89, 17.78], [-5.53, -8.69, 18.28], [-7.24, -13.22, 19.49], [-5.22, -11.56, 20.91], [-0.08, -7.73, 20.44], [-6.42, -13.27, 33.19], [-0.01, -1.41, 32.2], [-1.86, -14.16, 32.2], [-4.59, -0.49, 31.39], [-7.31, -14.15, 30.63], [-1.88, -1.43, 30.63], [-6.42, -2.31, 29.71], [-0.02, -12.36, 28.87], [-5.51, -14.18, 28.87], [-0.94, -0.48, 28.02], [-0.02, -3.22, 27.15], [-5.51, -1.4, 27.15], [-6.38, -13.34, 26.26], [-0.01, -1.41, 25.35], [-1.86, -14.21, 25.39], [-4.53, -0.48, 24.44], [-0.02, -14.15, 23.7], [-1.82, -1.42, 23.62], [-6.39, -2.38, 22.64], [-0.08, -12.25, 22.08], [-5.51, -13.91, 22.06], [-6.42, -5.97, 33.19], [-0.01, -8.71, 32.2], [-1.86, -6.86, 32.2], [-4.59, -7.79, 31.39], [-7.31, -6.85, 30.63], [-1.88, -8.73, 30.63], [-6.42, -9.62, 29.71], [-0.02, -5.05, 28.87], [-5.51, -6.87, 28.87], [-0.94, -7.79, 28.02], [-0.02, -10.53, 27.15], [-5.51, -8.7, 27.15], [-6.45, -5.91, 26.28], [-7.31, -8.69, 25.49], [-1.84, -6.81, 25.47], [-4.59, -7.72, 24.66], [-0.02, -6.88, 23.81], [-1.85, -8.65, 23.96], [-6.51, -9.54, 22.77], [-7.28, -5.29, 22.03], [-5.51, -6.92, 22.12], [-2.77, -2.32, 33.19], [-3.67, -5.06, 32.2], [-5.52, -3.21, 32.2], [-0.94, -4.14, 31.39], [-3.65, -3.2, 30.63], [-5.54, -5.08, 30.63], [-2.77, -5.96, 29.71], [-3.68, -1.4, 28.87], [-1.85, -3.22, 28.87], [-4.6, -4.14, 28.02], [-3.68, -6.88, 27.15], [-1.85, -5.05, 27.15], [-2.76, -2.31, 26.23], [-3.67, -5.03, 25.41], [-5.51, -3.21, 25.38], [-0.95, -4.16, 24.51], [-3.69, -3.27, 23.68], [-5.5, -5.07, 23.72], [-2.77, -6.04, 22.58], [-3.68, -1.56, 21.89], [-1.81, -3.34, 22.01], [-2.77, -9.62, 33.19], [-3.67, -12.37, 32.2], [-5.52, -10.51, 32.2], [-0.94, -11.44, 31.39], [-3.65, -10.5, 30.63], [-5.54, -12.38, 30.63], [-2.77, -13.27, 29.71], [-3.68, -8.7, 28.87], [-1.85, -10.53, 28.87], [-4.6, -11.44, 28.02], [-3.68, -14.18, 27.15], [-1.85, -12.36, 27.15], [-2.77, -9.62, 26.32], [-3.69, -12.43, 25.46], [-5.55, -10.53, 25.49], [-0.94, -11.52, 24.67], [-3.71, -10.57, 23.95], [-5.49, -12.28, 23.78], [-2.73, -13.17, 22.54], [-3.71, -8.85, 22.43], [-1.87, -10.41, 22.44]], "largest_force_eV_per_A": 0.056}, "notes_on_the_results": {"warnings": ["NbSb₂ has few states at its Fermi level, which its faces, strain or doping can therefore move, and it's calculated without spin–orbit coupling."]}, "run_times": ["structure search with the learned potential PET-MAD and D3 (156 atoms): 310 s on 16 vCPUs (AMD EPYC).", "r²SCAN+rVV10 relaxation of a slab in our DFT code, 5 runs (72 to 156 atoms): 77 to 487 s each on 16 vCPUs (AMD EPYC, Intel Xeon).", "r²SCAN+rVV10 single point of a slab in our DFT code, 2 runs (156 atoms): 586 to 654 s each on 60 vCPUs (Intel Xeon).", "r²SCAN+rVV10 single point of a slab in our DFT code, 3 runs (72 to 84 atoms): 107 to 339 s each on 16 vCPUs (AMD EPYC, Intel Xeon)."]}